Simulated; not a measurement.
{"formula": "CrAu5", "space_group": "Cm", "property": "orbital make-up of the electronic states", "method": {"name": "r²SCAN, with Löwdin's projections of the states", "program": "our DFT code", "known_error": "In our tests on 61 crystals, our DFT code and VASP agreed within 0.05 eV on a centre and 1 point on a share nine times in ten, but another choice of orbitals often changes a share by 10 to 60% of itself, and typically moves a centre by 0.1 eV, or by 0.3 for an early metal's d and 0.7 for a metal's p."}, "notes": ["Our DFT code projects the states on free atoms' orbitals, made orthogonal by Löwdin's method, and our own script averages over energy, so counts and shares are approximate.", "A shell's centre is the mean energy of the middle 80% of its filled states, over all its element's atoms, and its marks are the means around their 10% and 90% points. Its count includes its share of the bonds, so a formally empty shell has one too.", "Energies are from the Fermi level, and states are counted down to −12 eV, or −17 for Cr 3d. A shell may have gaps between its marks, so its centre is a mean and needn't be a level. Weight in a distant band can pull a mark far out, and the centre too.", "Densities of states are of both spins, and are converged to about 5%, except beside narrow peaks and in dips. Those at the Fermi level are averaged over about 0.1 eV, so beside a steep edge they take in its tail.", "These states are calculated without spin–orbit coupling, which would split Au 5d.", "The remaining notes are on the crystal's structure and ground state.", "r²SCAN puts the magnetic metals Cr, Fe and Co too low in energy beside many of their compounds, so one that has been made can seem unstable, most of all where that element is among its competing phases.", "r²SCAN can give a metal moments that are too large, or that the real one lacks, and can choose the wrong order."], "caution": "Some of these results are doubtful; see the notes after them.", "values": {"filled_shells": {"Cr 3d": {"electrons_per_atom": 5.0, "centre_eV": -1.6, "lower_mark_eV": -4.7, "upper_mark_eV": -0.6}, "Au 5d": {"electrons_per_atom": 9.7, "centre_eV": -4.43, "lower_mark_eV": -6.4, "upper_mark_eV": -2.4}}, "states_at_the_fermi_level_per_eV_per_atom": 0.32, "mean_states_per_eV_per_atom_in_ranges_from_the_fermi_level": {"−1.5 to 0 eV": 0.68, "−0.3 to 0 eV": 0.35, "0 to 0.3 eV": 0.33, "0 to 1.5 eV": 0.32}, "shares_at_the_fermi_level_percent": {"Cr 3d": 23, "Au 5d": 20, "the rest": 57}, "states_at_the_fermi_level_per_eV_per_atom_of_its_element": {"Cr 3d": 0.45, "Au 5d": 0.079}}, "structure": {"cell": {"a": 10.825, "b": 2.909, "c": 6.874, "beta": 106.95}, "sites": [["Cr", "2a", 0, 0, 0], ["Au", "2a", 0.049, 0, 0.605], ["Au", "2a", 0.3361, 0, 0.6766], ["Au", "2a", 0.3867, 0, 0.2612], ["Au", "2a", 0.6634, 0, 0.3279], ["Au", "2a", 0.7133, 0, 0.9374]], "relaxed_in": "r²SCAN", "starting_structure": "a calculated one from the Alexandria database"}, "ground_state": {"method": "r²SCAN", "program": "our DFT code", "energy_above_hull_meV_per_atom": 42, "magnetic_order": "antiferromagnetic"}, "notes_on_the_results": {"notes": ["Within 1.5 eV of the Fermi level the density of states, per eV and atom and averaged over about 0.1 eV, is highest (1.06) at −1.15 eV. It stays above half of that from −1.68 to −0.73 eV, which reaches beyond those 1.5 eV. Within 1.5 eV of the Fermi level it is lowest (0.28) at +0.75 eV.", "The rest of the states lies in shells that aren't named, such as most elements' outer s, or in no orbital, as between the atoms. At the Fermi level it is so large that the named shells are a poor description. Most metals' empty p shells aren't projected on, so their neighbours' counts and shares take in part of that weight.", "The remaining notes are on the crystal's structure and ground state.", "Started from a learned potential's guess instead, DFT relaxes the crystal into another form, with space group C2/m and 17.19 Å³ per atom, which is 32 meV per atom lower, and which the energy above the hull doesn't count.", "Another structure of this formula, one from Alexandria in space group Cmmm, lies 26 meV per atom below the crystal.", "In its magnetic order, a distortion strains the crystal by up to 0.2% and shifts atoms by up to 0.01 Å, which is averaged out in the structure that is given."]}, "run_times": {"this_property": ["Our DFT code, r²SCAN single point with density of states (12 atoms, 294 k-points, 1,690-point k-mesh for the density of states, spin-polarised): 4.1 min on 16 vCPUs (AMD EPYC)."]}}